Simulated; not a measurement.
{"formula": "CoSb3(PO4)6", "space_group": "P1", "property": "magnetic ground state among collinear orders", "method": {"name": "r²SCAN+U (U = 2.3 eV on Co)", "program": "dft", "known_error": "On oxides and halides with a U in our tests, it told rightly whether a magnet has a net moment or is an antiferromagnet in 158 of 184, missed measured ordered moments by 0.3 μB on average, and gave an order to 10 of 11 that really have none. Its competing phases and elements may have used any of our builds. Put on one zero, their energies agreed within 0.13 meV per atom in nine of ten, but about one magnetic run in fifty ended in another state."}, "notes": ["The moments are spins alone, and a site's is that within a sphere whose radius is about 0.4 of its atom's shortest bond.", "A label such as O2 counts that element's sites, in the structure's order.", "The values with spin–orbit coupling rest on a further run, with no atom moved and the spins started along c. All the others leave it out.", "In our tests on oxides, the gap in r²SCAN with a U missed measured ones by 0.5 eV on average, and was about as often too wide as too narrow.", "With a U, an order of the d orbitals can distort a crystal far more than it really does."], "caution": "Some of these results are doubtful; see the notes after them.", "structure": {"cell": {"a": 8.275, "b": 8.282, "c": 8.826, "alpha": 90.08, "beta": 117.94, "gamma": 119.79}, "sites": [["Co", "1a", 0, 0, 0], ["Sb", "1a", 0.0089, 0.5035, 0.5137], ["Sb", "1a", 0.5814, 0.7887, 0.3701], ["Sb", "1a", 0.5914, 0.2934, 0.8877], ["P", "1a", 0.0794, 0.1826, 0.6972], ["P", "1a", 0.0809, 0.3944, 0.1874], ["P", "1a", 0.5049, 0.1086, 0.189], ["P", "1a", 0.5135, 0.8939, 0.6988], ["P", "1a", 0.7943, 0.6829, 0.1884], ["P", "1a", 0.7995, 0.6147, 0.697], ["O", "1a", 0.0182, 0.1887, 0.1507], ["O", "1a", 0.026, 0.1665, 0.8386], ["O", "1a", 0.1082, 0.4589, 0.3665], ["O", "1a", 0.1472, 0.3847, 0.6675], ["O", "1a", 0.2704, 0.1608, 0.7388], ["O", "1a", 0.2833, 0.7571, 0.6709], ["O", "1a", 0.3029, 0.5392, 0.2063], ["O", "1a", 0.3239, 0.1353, 0.1442], ["O", "1a", 0.4451, 0.9054, 0.2095], ["O", "1a", 0.4884, 0.8513, 0.5157], ["O", "1a", 0.562, 0.1243, 0.0426], ["O", "1a", 0.5696, 0.1041, 0.7339], ["O", "1a", 0.609, 0.4794, 0.0427], ["O", "1a", 0.6272, 0.4633, 0.7358], ["O", "1a", 0.6563, 0.6269, 0.5116], ["O", "1a", 0.6685, 0.7624, 0.2059], ["O", "1a", 0.6753, 0.8643, 0.8461], ["O", "1a", 0.7173, 0.2589, 0.3707], ["O", "1a", 0.883, 0.0247, 0.513], ["O", "1a", 0.9106, 0.652, 0.3718], ["O", "1a", 0.9132, 0.5238, 0.673], ["O", "1a", 0.9144, 0.4275, 0.0359], ["O", "1a", 0.9589, 0.8172, 0.1454], ["O", "1a", 0.9718, 0.8091, 0.8392]], "relaxed_in": "r²SCAN+U (U = 2.3 eV on Co)", "starting_structure": "a calculated one from the Materials Project"}, "values": {"magnetic_order": "ferromagnetic", "kind_of_order_is_decided_in_this_method": false, "net_moment_μB_per_formula_unit": 4.0, "magnetisation_T": 0.11, "site_moments_μB": {"Co": 3.14, "O2": 0.07, "O24": 0.08, "O17": 0.08, "O8": 0.07, "O23": 0.06, "O1": 0.09}, "with_spin_orbit": {"sizes_of_spin_moments_μB": {"Co": 3.14}, "net_spin_moment_μB_per_formula_unit": 4.0}, "without_it_on_the_same_k_points": {"sizes_of_spin_moments_μB": {"Co": 3.14}, "net_spin_moment_μB_per_formula_unit": 4.0}}, "ground_state": {"method": "r²SCAN+U", "program": "dft", "energy_above_hull_meV_per_atom": 0}, "notes_on_the_results": {"notes": ["The crystal's structure is within 0.1 Å of space group R3.", "The crystal's relaxation began in space group R3 with 34 atoms in the primitive cell, and didn't keep that symmetry.", "The magnetic order is undecided, since the lowest states are too close to rank with confidence. One of them has opposed spins and no net moment, and the values are for another. The spins lie 8.3 Å or more apart and hardly couple, so they would be paramagnetic at all but the lowest temperatures.", "This is the lowest state found from nine collinear starts. With the full k-points, and relaxed only where that promised a gain, the best other state, in which the share of Co–Co pairs that are opposed is half at 8.28 Å and none at 8.83 Å, lies within 0.1 meV per Co of it.", "The electrons with a U may settle in several states, and this is the lowest that a search found in this cell. The orbitals with a U have less symmetry than the starting structure, and the atoms were free to follow. A run that starts from free atoms' orbitals, with high parallel spins, ends instead in a metal. That lies 17 meV per atom above the lowest state that a search of the orbitals finds, with both on a starting guess that a learned potential had relaxed and DFT hadn't."]}}